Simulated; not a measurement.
{"formula": "K3MgCd2Cl9", "space_group": "P-3m1", "property": "orbital make-up of the electronic states", "method": {"name": "r²SCAN+rVV10, with Löwdin's projections of the states", "program": "our DFT code", "known_error": "In our tests on 61 crystals, our DFT code and VASP agreed within 0.05 eV on a centre and 1 point on a share nine times in ten, but another choice of orbitals often changes a share by 10 to 60% of itself, and typically moves a centre by 0.1 eV, or by 0.3 for an early metal's d and 0.7 for a metal's p."}, "notes": ["Our DFT code projects the states on free atoms' orbitals, made orthogonal by Löwdin's method, and our own script averages over energy, so counts and shares are approximate.", "A shell's centre is the mean energy of the middle 80% of its filled states, over all its element's atoms, and its marks are the means around their 10% and 90% points. Its count includes its share of the bonds, so a formally empty shell has one too.", "In our tests against measurement (in arXiv:1505.05245 and arXiv:2007.11150), r²SCAN put the d states of Zn and Cd 1.6 to 3.2 eV too high.", "Energies are from the valence-band top, and states are counted down to −17 eV. A shell may have gaps between its marks, so its centre is a mean and needn't be a level. Weight in a distant band can pull a mark far out, and the centre too.", "The shares of the highest filled and the lowest empty state are means over any states that are degenerate with them. Those within 0.3 eV can differ, since a flatter band nearby can outweigh that state.", "The remaining notes are on the crystal's structure and ground state.", "The gap of a halide in r²SCAN+rVV10 is typically 25 to 35% too narrow, by our tests."], "caution": "Some of these results are doubtful; see the notes after them.", "values": {"filled_shells": {"K 3p": {"electrons_per_atom": 6.0, "centre_eV": -11.71, "lower_mark_eV": -11.7, "upper_mark_eV": -11.7}, "Cd 4d": {"electrons_per_atom": 10.0, "centre_eV": -6.55, "lower_mark_eV": -6.9, "upper_mark_eV": -5.8}, "Cl 3p": {"electrons_per_atom": 5.7, "centre_eV": -1.23, "lower_mark_eV": -3.1, "upper_mark_eV": -0.3}}, "shares_within_0.3_eV_of_the_valence_band_top_percent": {"Cl 3p": 97, "Cd 4d": 3, "the rest": 1}, "shares_within_0.3_eV_of_the_conduction_band_bottom_percent": {"Cl 3p": 6, "the rest": 94}, "shares_of_the_highest_filled_state_percent": {"Cl 3p": 100}, "shares_of_the_lowest_empty_state_percent": {"Cl 3p": 3, "the rest": 97}}, "structure": {"cell": {"a": 7.189, "c": 8.81}, "sites": [["K", "1a", 0, 0, 0], ["K", "2d", "1/3", "2/3", 0.3309], ["Mg", "1b", 0, 0, 0.5], ["Cd", "2d", "1/3", "2/3", 0.8263], ["Cl", "3e", 0.5, 0, 0], ["Cl", "6i", 0.1624, 0.8376, 0.6612]], "relaxed_in": "r²SCAN+rVV10", "starting_structure": "a calculated one from the Alexandria database"}, "ground_state": {"method": "r²SCAN+rVV10", "program": "our DFT code", "energy_above_hull_meV_per_atom": 54, "magnetic_order": "none"}, "notes_on_the_results": {"notes": ["The highest energy at which K 3p holds most of the states is −11.64 eV, and the next band begins 4.65 eV above that.", "The rest of the states lies in shells that aren't named, such as most elements' outer s, or in no orbital, as between the atoms. At the conduction-band bottom it is so large that the named shells are a poor description. Most metals' empty p shells aren't projected on, so their neighbours' counts and shares take in part of that weight."]}, "run_times": {"this_property": ["Our DFT code, r²SCAN+rVV10 single point with density of states (15 atoms, 48 k-points, 567-point k-mesh for the density of states): 39 s on 16 vCPUs (Intel Xeon)."]}}